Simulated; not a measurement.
{"formula": "Ca3Mg4", "space_group": "P6_3/m", "property": "Bader charges", "method": {"name": "r²SCAN, with Bader's analysis of the density", "program": "our DFT code", "known_error": "In our tests on over 100 crystals, our DFT code's and VASP's mean charges of an element differed by 0.01 e in the median, and by about 0.3 e at most, in perchlorates, where our DFT code's match a calculation with all the electrons."}, "notes": ["Sites are numbered by element in the order of the structure's list, and are given only where an element's atoms differ by 0.05 e or more.", "A Bader charge is not an oxidation state: in a salt it's usually smaller, and in an alloy it also counts how the atoms share the space.", "Our own script averages the atoms' charges, and gives any maximum of the density on a bond between two like atoms of a non-metal or metalloid to those atoms.", "Electrons between the atoms, as in an electride, count as an atom's unless the density has a maximum there."], "values": {"mean_charges_e": {"Ca": 1.16, "Mg": -0.87}, "charges_of_unlike_sites_e": {"Mg1": -1.58, "Mg2": -0.63}, "mean_basin_volumes_Å3": {"Ca": 19.2, "Mg": 39.0}}, "structure": {"cell": {"a": 9.505, "c": 5.461}, "sites": [["Ca", "6h", 0.4503, 0.0918, 0.25], ["Mg", "2c", "1/3", "2/3", 0.25], ["Mg", "6h", 0.046, 0.8293, 0.25]], "relaxed_in": "r²SCAN", "starting_structure": "a calculated one from the Open Quantum Materials Database"}, "ground_state": {"method": "r²SCAN", "program": "our DFT code", "energy_above_hull_meV_per_atom": 97, "magnetic_order": "none"}, "run_times": {"this_property": ["Our DFT code, r²SCAN single point with Bader charges (14 atoms, 243 k-points): 14 s on 16 vCPUs (Intel Xeon)."]}}